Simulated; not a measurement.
{"formula": "LaPtGe", "space_group": "I4_1md", "property": "optical response and colour of a metal", "method": {"name": "r²SCAN", "program": "dft", "known_error": "In our tests on 21 metals, its reflectance near 633 nm missed the measured one by 4 percentage points in the median, but by 19 to 28 in copper, TiN and AuAl₂, and in an earlier test by 38 in VN."}, "notes": ["The spectrum is that of independent particles, without local fields or spin–orbit coupling. The free electrons' damping isn't calculated, but taken as 0.1 eV. The transitions between bands are smeared by 0.1 eV, and their lifetimes, which would smooth peaks and dips, are left out.", "A reflectance is a flat surface's at normal incidence, and the colour is that of its mirror reflection in daylight. They and ε are means over polarisations. The film is free-standing and has that mean ε, and the sunlight is AM1.5G. The sphere is far smaller than the wavelength, and a value for a range is a mean over photon energy. The dip is the lowest clear local minimum from 390 to 750 nm, and its place is only rough.", "r²SCAN misplaces the f levels of La, so the transitions from or to them are unreliable.", "The lowest plasmon is taken as the first energy at which ε₁ rises through zero with an ε₂ under 2, or under 5 if that zero is sharp. The strongest peak of energy loss can lie far higher. Over 8 eV ε₁ often grazes zero, so the plasmon can be many eV wide, and another zero could have counted. Its energy hasn't been tested against measurement."], "structure": {"cell": {"a": 4.289, "c": 15.046}, "sites": [["La", "4a", 0, 0, 0], ["Pt", "4a", 0, 0, 0.4147], ["Ge", "4a", 0, 0, 0.5808]], "relaxed_in": "r²SCAN", "starting_structure": "a calculated one from the Materials Project"}, "values": {"unscreened_plasma_energy_of_free_electrons_eV": 3.06, "least_unscreened_plasma_energy_over_polarisations_eV": 2.67, "polarisation_of_plasmon_and_onset": "across c", "lowest_plasmon_eV": 12.86, "interband_onset_eV": null, "reflectance_percent": {"450 nm": 38, "550 nm": 37, "633 nm": 50, "650 nm": 51}, "permittivity_at_633_nm": {"ε1": -2.8, "ε2": 12}, "dip_in_reflectance": {"wavelength_nm": 490, "reflectance_percent": 35}, "interband_ε2": {"0.5 eV": 52, "0.75 eV": 43, "1 eV": 33, "1.25 eV": 25, "1.5 eV": 17, "2 eV": 11, "3 eV": 12, "5 eV": 9.3}, "plasmonic_quality_−ε1/ε2_at_633_nm": 0.23, "colour_CIELAB": {"L*": 69, "a*": 10, "b*": 3, "C*": 10}, "sunlight_absorbed_by_an_opaque_piece_percent": 49, "daylight_through_a_10_nm_film_percent": 45, "width_of_hyperbolic_range_eV": 0.0, "absorption_of_a_small_sphere_in_water_um2_per_um3": {"400 to 700 nm": 18, "700 to 1350 nm": 6.8}, "mean_interband_ε2_from_800_to_2500_nm": 34}, "ground_state": {"method": "r²SCAN", "program": "dft", "energy_above_hull_meV_per_atom": 0, "magnetic_order": "none"}, "notes_on_the_results": {"notes": ["The free electrons' plasma energy is 3.06 eV (3.2 across c and 2.7 along c). The plasmon is given for light polarised across c, where the crystal conducts best. That polarisation's ε₁ first rises through zero at 0.88 eV, but with an ε₂ of 25 that is too damped to count as a plasmon. The lowest zero that is sharp, or has little loss, is the plasmon at 12.86 eV.", "Up to 8 eV, the mean ε₂ of the transitions between bands has local peaks of 55 at 0.6 eV and 12 at 3.1 eV. For light polarised across c, the ε₂ of the transitions between bands is already over 1 at 0.3 eV, the lowest energy that is looked at, so no onset is given. A clear window, in which it stays under 1 just above the plasmon, is looked for only where the plasmon lies under 5 eV.", "At 633 nm, by axis, ε is 0.13 + 11i across c and −8.5 + 13i along c. Depending on the polarisation, it reflects 44% across c and 63% along c, a contrast of 19 points.", "Between 0.5 and 5 eV, a small sphere of it in water absorbs with its most prominent peak at 2.16 eV, where its cross-section for each volume is 21 μm² per μm³ and ε is −3.9 + 9.5i for the polarisation that absorbs most. By 5 eV that cross-section has risen further, to 52. The sphere's plasmon needs ε₁ near −3.5 and a small ε₂.", "From 1.81 eV to 2.99 eV, ε₁ is negative for one polarisation and positive for another, and that is the widest of several such stretches. But to count as hyperbolic it has to be larger in size than ε₂ in both, and no such range is 0.05 eV wide. Within that stretch it comes nearest at 2.20 eV, where ε is 2.5 + 7.8i across c and −3.1 + 9.5i along c."]}, "run_times": {"this_property": ["r²SCAN single point with independent-particle optics (6 atoms, 400 k-points, 74 empty bands): 13 min on 4 vCPUs (AMD EPYC)."]}}